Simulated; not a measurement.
{"formula": "Pd3Au3Zn2", "space_group": "P-62m", "property": "Bader charges", "method": {"name": "r²SCAN, with Bader's analysis of the density", "program": "our DFT code", "known_error": "In our tests on over 100 crystals, our DFT code's and VASP's mean charges of an element differed by 0.01 e in the median, and by about 0.3 e at most, in perchlorates, where our DFT code's match a calculation with all the electrons."}, "notes": ["A Bader charge is not an oxidation state: in a salt it's usually smaller, and in an alloy it also counts how the atoms share the space.", "Our own script averages the atoms' charges, and gives any maximum of the density on a bond between two like atoms of a non-metal or metalloid to those atoms.", "Electrons between the atoms, as in an electride, count as an atom's unless the density has a maximum there.", "The values leave out spin–orbit coupling."], "values": {"mean_charges_e": {"Pd": -0.17, "Au": -0.19, "Zn": 0.54}, "mean_basin_volumes_Å3": {"Pd": 15.9, "Au": 18.5, "Zn": 10.9}}, "structure": {"cell": {"a": 7.017, "c": 2.93}, "sites": [["Pd", "3f", 0.4, 0, 0], ["Au", "3g", 0.7614, 0, 0.5], ["Zn", "2d", "1/3", "2/3", 0.5]], "relaxed_in": "r²SCAN", "starting_structure": "a calculated one from the Alexandria database"}, "ground_state": {"method": "r²SCAN", "program": "our DFT code", "energy_above_hull_meV_per_atom": 32, "magnetic_order": "none"}, "run_times": {"this_property": ["Our DFT code, r²SCAN single point with Bader charges (8 atoms, 833 k-points): 30 s on 4 vCPUs (AMD EPYC)."]}}